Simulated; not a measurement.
{"formula": "Nb4W3Rh", "space_group": "Pmmm", "property": "Bader charges", "method": {"name": "r²SCAN, with Bader's analysis of the density", "program": "our DFT code", "known_error": "In our tests on over 100 crystals, our DFT code's and VASP's mean charges of an element differed by 0.01 e in the median, and by about 0.3 e at most, in perchlorates, where our DFT code's match a calculation with all the electrons."}, "notes": ["Sites are numbered by element in the order of the structure's list, and are given only where an element's atoms differ by 0.05 e or more.", "A Bader charge is not an oxidation state: in a salt it's usually smaller, and in an alloy it also counts how the atoms share the space.", "Our own script averages the atoms' charges, and gives any maximum of the density on a bond between two like atoms of a non-metal or metalloid to those atoms.", "Electrons between the atoms, as in an electride, count as an atom's unless the density has a maximum there.", "The values leave out spin–orbit coupling."], "values": {"mean_charges_e": {"Nb": 0.83, "W": -0.69, "Rh": -1.26}, "charges_of_unlike_sites_e": {"Nb1": 0.73, "Nb2": 0.92, "Nb3": 0.83, "W1": -0.72, "W2": -0.67}, "mean_basin_volumes_Å3": {"Nb": 14.1, "W": 19.2, "Rh": 19.1}}, "structure": {"cell": {"a": 3.23, "b": 4.559, "c": 9.039}, "sites": [["Nb", "1a", 0, 0, 0], ["Nb", "1c", 0, 0, 0.5], ["Nb", "2r", 0, 0.5, 0.2503], ["W", "1f", 0.5, 0.5, 0], ["W", "2s", 0.5, 0, 0.2542], ["Rh", "1h", 0.5, 0.5, 0.5]], "relaxed_in": "r²SCAN", "starting_structure": "a calculated one from the Alexandria database"}, "ground_state": {"method": "r²SCAN", "program": "our DFT code", "energy_above_hull_meV_per_atom": 58, "magnetic_order": "none"}, "run_times": {"this_property": ["Our DFT code, r²SCAN single point with Bader charges (8 atoms, 640 k-points): 43 s on 4 vCPUs (AMD EPYC)."]}}